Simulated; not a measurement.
{"formula": "Ge4Sb2Te7", "space_group": "R-3m", "property": "Raman spectrum", "method": {"name": "harmonic modes at Γ, from force constants by displacements in r²SCAN+rVV10, and Raman tensors by perturbation theory in r²SCAN, with Placzek's formula for a powder's areas at 532 nm and 300 K, off resonance", "program": "The DFT code, with our own scripts for the modes, their symmetries and their areas", "known_error": "In our tests on 40 insulators, half of 110 measured Raman lines were met within 1.4%, and nine in ten within 7%; none of those crystals had an imaginary mode at Γ."}, "notes": ["Strongest means of largest area. Widths aren't calculated, and a narrow line may stand taller.", "Only a few kinds of bond are examined in naming a mode's motion, so it may also stretch others.", "The values leave out spin–orbit coupling.", "The remaining notes are on the crystal's structure and ground state.", "The ground state's two gaps alone don't show whether spin–orbit coupling has inverted the bands.", "Without spin–orbit coupling, a narrow gap in r²SCAN+rVV10 of a compound of Sb, Te, Hg or Tl can be too wide as well as too narrow.", "With spin–orbit coupling a gap in r²SCAN+rVV10 is usually too narrow, unless the bands are inverted, so it needn't be nearer the real one than the gap without."], "caution": "Some of these results are doubtful; see the notes after them.", "values": {"lines_allowed_by_symmetry": 12, "strongest_line_cm-1": null, "strongest_line_percent_of_area": null, "strongest_line_efficiency_1e-9_per_cm_per_sr": null, "total_efficiency_1e-9_per_cm_per_sr": null, "lines": [{"frequency_cm-1": 19, "symmetry": "Eg", "area_percent_of_strongest": null, "kinetic_energy_and_motion": "Sb 39%, Te 35%, Ge 25%"}, {"frequency_cm-1": 34, "symmetry": "A1g", "area_percent_of_strongest": null, "kinetic_energy_and_motion": "Te 62%, Sb 27%"}, {"frequency_cm-1": 53, "symmetry": "Eg", "area_percent_of_strongest": null, "kinetic_energy_and_motion": "Ge 55%, Te 33%"}, {"frequency_cm-1": 68, "symmetry": "Eg", "area_percent_of_strongest": null, "kinetic_energy_and_motion": "Te 73%, Sb 19%; stretches Sb–Te"}, {"frequency_cm-1": 76, "symmetry": "A1g", "area_percent_of_strongest": null, "kinetic_energy_and_motion": "Te 70%, Ge 19%"}, {"frequency_cm-1": 90, "symmetry": "Eg", "area_percent_of_strongest": null, "kinetic_energy_and_motion": "Ge 57%, Te 42%"}, {"frequency_cm-1": 111, "symmetry": "Eg", "area_percent_of_strongest": null, "kinetic_energy_and_motion": "Te 60%, Sb 20%, Ge 20%; stretches Sb–Te"}, {"frequency_cm-1": 112, "symmetry": "A1g", "area_percent_of_strongest": null, "kinetic_energy_and_motion": "Te 91%"}, {"frequency_cm-1": 117, "symmetry": "Eg", "area_percent_of_strongest": null, "kinetic_energy_and_motion": "Te 57%, Ge 34%"}, {"frequency_cm-1": 156, "symmetry": "A1g", "area_percent_of_strongest": null, "kinetic_energy_and_motion": "Ge 69%, Te 30%"}, {"frequency_cm-1": 164, "symmetry": "A1g", "area_percent_of_strongest": null, "kinetic_energy_and_motion": "Ge 90%"}, {"frequency_cm-1": 174, "symmetry": "A1g", "area_percent_of_strongest": null, "kinetic_energy_and_motion": "Sb 61%, Te 37%; stretches Sb–Te"}], "optical_modes_by_where_symmetry_allows_them": {"Raman": "6A1g + 6Eg", "infrared": "6A2u + 6Eu"}, "mean_electronic_permittivity": null}, "structure": {"cell": {"a": 4.23, "c": 72.338}, "sites": [["Ge", "6c", 0, 0, 0.0708], ["Ge", "6c", 0, 0, 0.3098], ["Sb", "6c", 0, 0, 0.4553], ["Te", "3a", 0, 0, 0], ["Te", "6c", 0, 0, 0.1456], ["Te", "6c", 0, 0, 0.2394], ["Te", "6c", 0, 0, 0.3804]], "relaxed_in": "r²SCAN+rVV10", "starting_structure": "a calculated one, made by putting other elements into a structure from the Materials Project or the Crystallography Open Database and relaxing it with the learned potential PET-OMat"}, "ground_state": {"method": "r²SCAN+rVV10", "program": "dft", "energy_above_hull_meV_per_atom": 27, "magnetic_order": "none"}, "notes_on_the_results": {"notes": ["In r²SCAN+rVV10 the crystal has almost no gap, so any laser would be in resonance.", "In r²SCAN+rVV10 the least direct gap is only 0.27 eV, under our limit of 0.7 eV, below which a response of third order depends strongly on the gap, and may not be converged. So the lines' areas, the permittivity and any longitudinal frequency are unsettled, and nothing that rests on them counts as a value.", "Its lines under 50 cm⁻¹ aren't counted among the strongest, in the shares or in the efficiencies. They lie close to the laser's own line, and their areas go nearly as the inverse square of an unsure frequency. As calculated, and in percent of the strongest line above 50 cm⁻¹, those areas are 108 at 19 and 119 at 34 cm⁻¹.", "By the unsettled areas, the line of largest area above 50 cm⁻¹, at 68 cm⁻¹ and of symmetry Eg, has an efficiency of 2077177 × 10⁻⁹ per cm and steradian, and 26% of the area of all the lines above 50 cm⁻¹. Together, they have 8088385 × 10⁻⁹ per cm and steradian.", "The line at 111 cm⁻¹ is 73% as strong as the strongest, so the calculation's error could make them change places.", "For the three strongest lines above 50 cm⁻¹ by the unsettled areas, the sites with at least 15% of the kinetic energy are: Te4 (38%), Te3 (30%) and Sb (19%) in the Eg line at 68 cm⁻¹; Te4 (34%), Te2 (21%), Sb (20%) and Ge2 (19%) in the Eg line at 111 cm⁻¹; Sb (61%) and Te2 (33%) in the A1g line at 174 cm⁻¹. An element's sites are numbered in the structure's order.", "With a least direct gap of only 0.27 eV in r²SCAN+rVV10, the Raman strengths are rough, and in our test a gap of 1.2 eV gave ZnO the wrong strongest line. They grow fast as a gap narrows, so any error in the gap shows in them, and a laser of 2.33 eV that is near the real gap, or above it, gives other strengths, by resonance.", "An imaginary frequency means that in r²SCAN+rVV10 the crystal would distort along that vibration. Moving the atoms along the vibration at 81i cm⁻¹ would lower the space group to Cm or C2, or further, depending on how its components are combined.", "An imaginary mode, Eu at 81i cm⁻¹, isn't Raman-active, and so isn't among the lines.", "Its harmonic spectrum, by frozen waves, has a mode of 80i cm⁻¹ at Γ, so the crystal may distort at 0 K, and all of this is for the undistorted structure."]}, "run_times": {"this_property": ["r²SCAN+rVV10 finite-difference Γ-point phonons with their ground state (13 atoms, 121 k-points): 2.0 min on 16 vCPUs (AMD EPYC).", "r²SCAN DFPT Raman tensors and χ⁽²⁾ with their ground state (13 atoms, 49 k-points, 392-point k-mesh for the density and further k-points of its own for the field's response): 96 min on 16 vCPUs (Intel Xeon).", "Together these used 26 vCPU-hours."]}}